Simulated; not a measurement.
{"formula": "Ca6NiN5", "space_group": "P6_3/mcm", "property": "band gap and magnetic moments under pressure", "method": {"name": "r²SCAN, from cells of slightly less and more volume with the shape and atoms relaxed, at 0 K", "program": "dft", "known_error": "In our tests of r²SCAN on nine mostly stiff crystals without moments, the gap's dE/d ln V was on average 1.0 eV from the measured one and its dE/dP 7 meV per GPa, though a soft crystal's error per GPa can be many times that, and those tests say nothing of a magnet's slopes."}, "notes": ["The remaining notes are on the crystal's structure and ground state.", "r²SCAN can choose the wrong magnetic order, or give one to a crystal that really has none."], "caution": "Some of these results are doubtful; see the notes after them.", "values": {"gap_slope_with_pressure_meV_per_GPa": -7.1, "gap_slope_with_log_volume_eV": 0.6, "least_direct_gap_slope_with_log_volume_eV": 0.4, "log_moment_slope_with_log_volume": 0.16, "hydrostatic_bulk_modulus_GPa": 84.8}, "structure": {"cell": {"a": 6.166, "c": 12.215}, "sites": [["Ca", "12k", 0.3944, 0, 0.1208], ["Ni", "2a", 0, 0, 0.25], ["N", "4d", "1/3", "2/3", 0], ["N", "6g", 0.7101, 0, 0.25]], "relaxed_in": "r²SCAN", "starting_structure": "a guess, made by putting other elements into another crystal's structure, and relaxing or resizing it with learned potentials"}, "ground_state": {"method": "r²SCAN", "program": "dft", "energy_above_hull_meV_per_atom": 49, "band_gap_eV": 0.33, "magnetic_order": "antiferromagnetic"}, "notes_on_the_results": {"notes": ["With 1% less and more volume (steps of 0.01 in ln V), and the shape and atoms relaxed, in the same magnetic order, the pressure changes by +0.86 and −0.83 GPa, which is a bulk modulus of 84.8 GPa. Each 1% of volume changes a by 0.33% and c by 0.34%.", "The r²SCAN gap changes by −6 meV when squeezed and by +6 meV when stretched, so dE/d ln V is 0.60 eV and dE/dP is −7.1 meV per GPa.", "The least direct gap changes by −4 meV when squeezed and by +4 meV when stretched, so its dE/d ln V is 0.40 eV and its dE/dP is −4.7 meV per GPa.", "The integral of the spin density's size, which is 0.09 μB per atom, changes by −0.16% when squeezed and by +0.16% when stretched, so d ln m/d ln V is 0.16.", "A slope of under 1 eV in the volume is within the method's error, so even its sign is unsure.", "The remaining notes are on the crystal's structure and ground state.", "In its magnetic order, a distortion strains the crystal by up to 0.7% and shifts atoms by up to 0.07 Å, which is averaged out in the structure that is given.", "Without a U, the gap in r²SCAN of a compound with moments on an open d shell can be several times too narrow."]}, "run_times": {"this_property": ["r²SCAN relaxation in a fixed cell, 6 runs (48 atoms, 54 k-points, spin-polarised): from 36 s (1 step) to 94 s (6 steps) on 16 vCPUs (AMD EPYC), summing to 7.2 min.", "r²SCAN single point with band energies, 3 runs (48 atoms, 54 k-points, bands at 20 k-points, spin-polarised): 38 to 60 s each on 16 vCPUs (AMD EPYC), summing to 2.4 min.", "Together these used 2.6 vCPU-hours."]}}